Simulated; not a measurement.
{"formula": "Mn3Ir", "space_group": "P6_3/mmc", "property": "surface energy and work function", "of": {"face": "(1 0 -1 1)", "termination": "2 Mn, with MnIr at 1.13 Å beneath it as cut"}, "method": {"name": "r²SCAN on a slab", "program": "dft", "known_error": "In our r²SCAN tests on four faces of Fe and Ni, work functions were 0.25 to 1.0 eV too low, and Fe's mean surface energy matched measurement; other magnets' are untested."}, "notes": ["The slab was started in the crystal's magnetic order, and no other was tried at the face.", "The surface stress is rough: in our test on one face of a metal, it went from 0.8 to 1.9 N/m with the mesh and the thickness.", "The moments are sizes, for each element's outermost atoms, however deep those lie. Each is within a sphere whose radius is about 0.4 of its atom's shortest bond, so a change in that bond at the face changes the value by that alone.", "The cut breaks 28.4 Mn–Ir (2.68 to 2.73 Å) and 28.4 Mn–Mn (2.64 to 2.77 Å) bonds per nm², for the two new faces together.", "The slab is bare and stoichiometric. A learned potential (PET-OMat) chose its cut and starting positions, from which r²SCAN relaxed it. A reconstruction may have been missed, and no other thickness was tried.", "The values leave out spin–orbit coupling.", "The remaining notes are on the crystal's structure and ground state.", "r²SCAN can give a metal moments that are too large, or that the real one lacks, and can choose the wrong order.", "r²SCAN's large moments on Mn made several metals' volumes over 5% too large in our tests."], "caution": "The crystal's structure or ground state is in some doubt; see the notes after the results.", "values": {"surface_energy_J_per_m2": 2.14, "work_function_eV": 4.02, "tensile_surface_stress_averaged_over_directions_N_per_m": 1.8, "outer_atoms_move_out_from_slab_middle_A": {"Mn": -0.04}, "moment_within_spheres_of_topmost_atoms_μB": {"Mn": 4.13}, "their_moment_within_spheres_in_the_crystal_μB": {"Mn": 3.75}}, "structure": {"cell": {"a": 5.433, "c": 4.42}, "sites": [["Mn", "6h", 0.8305, 0.661, 0.25], ["Ir", "2c", "1/3", "2/3", 0.25]], "relaxed_in": "r²SCAN", "starting_structure": "a calculated one from the Materials Project", "slab": {"atoms": 32, "thickness_A": 12.8, "surface_cell": {"a": 5.49, "b": 6.98, "gamma": 66.9}}}, "ground_state": {"method": "r²SCAN", "program": "dft", "energy_above_hull_meV_per_atom": 28, "magnetic_order": "ferrimagnetic"}, "notes_on_the_results": {"notes": ["The remaining notes are on the crystal's structure and ground state.", "The crystal lies 28 meV per atom above another structure of this formula, one built by analogy with a form of Re₃Ir, in space group Pm-3m.", "A non-collinear magnetic order, of which none was calculated, is likely to be lower.", "In its magnetic order, a distortion strains the crystal by up to 1.0% and shifts atoms by up to 0.06 Å, which is averaged out in the structure that is given."]}, "run_times": {"this_property": ["The learned potential PET-OMat, first guess at the structure, which DFT may not use (8 atoms): 8 s on 4 vCPUs (Intel Xeon).", "The learned potential PET-OMat, screening and relaxations of candidate slabs, 3 runs (at most 96 atoms): from 57 s (1 face) to 1.7 min (12 faces) on 16 vCPUs, summing to 3.7 min.", "r²SCAN relaxation in a fixed cell (24 atoms, 49 k-points, spin-polarised, cell with vacuum, 6 steps): 36 s on 16 vCPUs (AMD EPYC).", "r²SCAN single point (24 atoms, 100 k-points, spin-polarised, cell with vacuum): 4 s on one H100 GPU.", "r²SCAN single point, 2 runs (8 atoms, spin-polarised): 62 s (1,820 k-points) and 2.4 min (1,500 k-points) on 4 vCPUs (AMD EPYC).", "r²SCAN relaxation in a fixed cell, 2 runs (spin-polarised, cell with vacuum): 47 s (24 atoms, 63 k-points, 5 steps) and 96 s (32 atoms, 49 k-points, 6 steps) on 16 vCPUs (AMD EPYC).", "r²SCAN single point, 3 runs (spin-polarised): from 40 s (8 atoms, 2,100 k-points) to 86 s (32 atoms, 100 k-points, cell with vacuum) on 16 vCPUs (AMD EPYC), summing to 3.1 min.", "Together these used 2.8 vCPU-hours and 4 s of an H100.", "These runs were for 3 cuts of its faces together."]}}